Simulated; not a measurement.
{"formula": "IrP2", "space_group": "P2_1/c", "property": "Seebeck coefficient against doping and temperature", "of": {"carriers": "holes"}, "method": {"name": "Boltzmann equation at a constant relaxation time, on HSE06's bands with spin–orbit coupling, as our own script fitted them to its levels and r²SCAN's", "program": "The DFT code and BoltzTraP2 26.3.1", "known_error": "In our tests on 16 doped crystals with gaps under 1 eV in r²SCAN, it missed 66 measured coefficients by 20 μV/K in the median, and nine in ten by under 70."}, "notes": ["BoltzTraP2 interpolated the bands from 486 k-points that symmetry leaves distinct, and misses further points near the edges by about 1 meV.", "Each mass is that of one parabolic band with as many holes and the same conductivity or Seebeck coefficient.", "The values without an axis are for grains of all orientations side by side. In so low a symmetry the axes are the conductivity's principal ones, which are found anew at each doping and temperature.", "While one sign of carrier conducts, the coefficient depends on how the relaxation time changes with energy, and not on its length. The second set of values has scattering in proportion to the density of states, which in doped crystals missed measurements by more, nearly always falling short, and sometimes had the wrong sign.", "Doping only moves the Fermi level in the static crystal's bands, which is crude at 10²¹ per cm³. Phonon drag and polarons are left out, and whether the crystal can be so doped or so heated isn't calculated."], "caution": "Some of these results are doubtful; see the notes after them.", "structure": {"cell": {"a": 5.771, "b": 5.806, "c": 5.87, "beta": 111.32}, "sites": [["Ir", "4e", 0.2278, 0.0011, 0.2085], ["P", "4e", 0.1654, 0.1235, 0.8119], ["P", "4e", 0.3422, 0.6183, 0.1298]], "relaxed_in": "r²SCAN", "starting_structure": "a calculated one from the Materials Project"}, "values": {"net_doping_per_cm3": [1e+18, 1e+19, 1e+20, 1e+21], "seebeck_coefficient_microvolt_per_K": {"300 K": [461, 269, 123, 54], "600 K": [597, 402, 226, 97], "900 K": [672, 480, 291, 130]}, "seebeck_coefficient_with_scattering_by_density_of_states_microvolt_per_K": {"300 K": [399, 206, 54, 25], "600 K": [494, 298, 121, 40], "900 K": [559, 367, 181, 57]}, "seebeck_coefficient_by_axis_microvolt_per_K": {"best conducting": {"300 K": [458, 266, 119, 49], "600 K": [586, 391, 213, 88], "900 K": [659, 465, 276, 121]}, "second": {"300 K": [457, 265, 118, 51], "600 K": [589, 393, 217, 94], "900 K": [666, 472, 283, 126]}, "third": {"300 K": [496, 303, 160, 71], "600 K": [666, 469, 287, 119], "900 K": [722, 538, 343, 152]}}, "conductivity_over_relaxation_time_1e18_per_ohm_m_s": {"300 K": [0.065, 0.64, 6.3, 54], "600 K": [0.061, 0.61, 5.9, 51], "900 K": [0.056, 0.55, 5.4, 47]}, "conductivity_over_relaxation_time_by_axis_1e18_per_ohm_m_s": {"best conducting": {"300 K": [0.098, 0.97, 9.3, 68], "600 K": [0.088, 0.87, 8.3, 63], "900 K": [0.075, 0.74, 7.2, 57]}, "second": {"300 K": [0.08, 0.8, 7.6, 57], "600 K": [0.072, 0.72, 6.9, 55], "900 K": [0.063, 0.63, 6.1, 50]}, "third": {"300 K": [0.016, 0.16, 2.0, 36], "600 K": [0.023, 0.23, 2.6, 35], "900 K": [0.029, 0.29, 3.0, 33]}}, "undoped_seebeck_coefficient_microvolt_per_K": {"600 K": 420, "900 K": 322}, "undoped_seebeck_coefficient_with_scattering_by_density_of_states_microvolt_per_K": {"600 K": 428, "900 K": 220}, "undoped_seebeck_coefficient_by_axis_microvolt_per_K": {"best conducting": {"600 K": 693, "900 K": 449}, "second": {"600 K": 676, "900 K": 494}, "third": {"600 K": -368, "900 K": -60}}, "undoped_conductivity_over_relaxation_time_1e18_per_ohm_m_s": {"600 K": 7.1e-05, "900 K": 0.0062}, "undoped_conductivity_over_relaxation_time_by_axis_1e18_per_ohm_m_s": {"best conducting": {"600 K": 8.7e-05, "900 K": 0.0073}, "second": {"600 K": 7.3e-05, "900 K": 0.0061}, "third": {"600 K": 5.4e-05, "900 K": 0.0051}}, "undoped_carriers_of_each_sign_per_cm3": {"600 K": 800000000000000.0, "900 K": 7.5e+16}, "fermi_level_below_the_valence_band_top_eV": {"300 K": [-0.07, -0.01, 0.09, 0.28], "600 K": [-0.21, -0.09, 0.05, 0.26], "900 K": [-0.38, -0.2, -0.01, 0.23]}, "conductivity_mass_in_electron_masses": {"300 K": [0.44, 0.44, 0.45, 0.52], "600 K": [0.46, 0.46, 0.48, 0.55], "900 K": [0.51, 0.51, 0.52, 0.6]}, "seebeck_mass_in_electron_masses": {"300 K": [0.78, 0.79, 1.0, 1.8], "600 K": [1.1, 1.1, 1.3, 1.7], "900 K": [1.4, 1.4, 1.5, 1.7]}, "highest_power_factor_over_relaxation_time_1e10_W_per_m_K2_s": {"300 K": 18, "600 K": 50, "900 K": 81}, "doping_at_that_power_factor_per_cm3": {"300 K": 6e+20, "600 K": 7e+20, "900 K": 8e+20}, "seebeck_coefficient_at_that_power_factor_microvolt_per_K": {"300 K": 72, "600 K": 118, "900 K": 145}, "with_a_coefficient_of_at_least_100_microvolt_per_K": {"highest_power_factor_over_relaxation_time_1e10_W_per_m_K2_s": {"300 K": 12}, "doping_at_that_power_factor_per_cm3": {"300 K": 2e+20}, "seebeck_coefficient_at_that_power_factor_microvolt_per_K": {"300 K": 101}}, "gap_of_these_bands_eV": 1.17}, "ground_state": {"method": "r²SCAN", "program": "dft", "energy_above_hull_meV_per_atom": 0, "magnetic_order": "none"}, "notes_on_the_results": {"notes": ["The bands are r²SCAN's, corrected by a fit to HSE06's own levels at 40 k-points. Near the edges the fit misses a point that is left out of it by about 3 meV, on average.", "The bands have a gap of 1.17 eV, against a gap of 0.74 eV in r²SCAN with spin–orbit coupling.", "Within 0.3 eV of their top, the valence bands have maxima at the zone-boundary point k = (0.5, 0.5, −0.5) (one valley), at the zone-boundary point k = (0.5, 0.5, −0.5) (one valley, 0.07 eV lower), at the zone-boundary point k = (0, 0.5, 0.5) (one valley, 0.13 eV lower), at the zone-boundary point k = (0.5, 0, 0) (one valley, 0.14 eV lower) and further off at other points. Here k is in the reciprocal axes of the conventional cell. Valleys with a barrier of under 15 meV between them count as one.", "The undoped values hang on the gap, and the coefficient above all on the assumption that electrons and holes have the same relaxation time. At 600 and 900 K they hold only for a perfect crystal, since a real one's defects can outnumber so few carriers. At 600 K the coefficient can be tens of μV/K off, since the sums count no state over 18 kT from the Fermi level. At 300 K the gap is too wide for the sums to give them.", "The highest power factor is sought among the dopings of 10¹⁷ to 10²¹ per cm³ that give the coefficient the carriers' own sign, and leave the Fermi level within 0.5 eV of the gap. At 300 K its coefficient is under 100 μV/K in size, so the carriers' own conduction of heat would leave a poor thermoelectric.", "The remaining notes are on the crystal's structure and ground state.", "At its size, the gap in r²SCAN is typically 20 to 40% too narrow, by our tests, and can be under half the real one."]}, "run_times": {"this_property": ["r²SCAN+SOC single point with band energies, 8 runs (12 atoms, 96 k-points): from 12 s (bands at 8 k-points) to 54 s (bands at 130 k-points) on 16 vCPUs (AMD EPYC), summing to 3.4 min.", "Gaussian-process model of a hybrid's correction to the bands, 3 runs: 2 s each on 4 vCPUs (AMD EPYC), summing to 6 s.", "HSE06+SOC single point with band energies, 2 runs (12 atoms, 3×3×3 k-mesh, light settings): 2.2 min (bands at 18 k-points) and 2.6 min (bands at 12 k-points) on 16 vCPUs (AMD EPYC).", "BoltzTraP2, band interpolation and Boltzmann transport (12 atoms, 6 bands, 486 irreducible k-points): 6 s on 4 vCPUs (AMD EPYC).", "BoltzTraP2, band interpolation and search for valleys (12 atoms, 6 bands, 486 irreducible k-points): 5 s on 4 vCPUs (AMD EPYC).", "Together these used 2.2 vCPU-hours."]}}